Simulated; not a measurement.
{"formula": "Rb3TlV2O8", "space_group": "P-3m1", "property": "band gap", "method": {"name": "HSE06, without phonons or spin–orbit coupling, but for the values that name the coupling", "program": "dft"}, "notes": ["The change that spin–orbit coupling makes to the gap is from HSE06 made self-consistent with it."], "structure": {"cell": {"a": 5.961, "c": 7.793}, "sites": [["Rb", "1a", 0, 0, 0], ["Rb", "2d", "1/3", "2/3", 0.3071], ["Tl", "1b", 0, 0, 0.5], ["V", "2d", "1/3", "2/3", 0.7452], ["O", "2d", "1/3", "2/3", 0.9563], ["O", "6i", 0.1747, 0.8253, 0.6714]], "relaxed_in": "r²SCAN", "starting_structure": "a calculated one from the Alexandria database"}, "values": {"band_gap_eV": 4.06, "gap_type": "direct", "valence_top_at": "M", "conduction_bottom_at": "M", "least_direct_gap_eV": 4.06, "band_gap_with_spin_orbit_eV": 4.07, "least_direct_gap_with_spin_orbit_eV": 4.07}, "ground_state": {"method": "r²SCAN", "program": "dft", "energy_above_hull_meV_per_atom": 6, "band_gap_eV": 2.98, "band_gap_with_spin_orbit_eV": 2.99, "magnetic_order": "none"}, "notes_on_the_results": {"notes": ["The valence bands are as high at A, to within 0.01 eV."], "on_the_method": {"known_error": "In our tests on 35 oxides of early transition metals to which it gave over 4 eV, HSE06's gap was always wider than the measured one, mostly an edge of absorption, by 1.0 eV on average."}}, "run_times": {"this_property": ["HSE06 single point with band energies, 2 runs (14 atoms): 5 s (18 k-points, bands at 1 k-point) and 11 s (36 k-points, bands at 3 k-points) on 16 vCPUs (AMD EPYC).", "HSE06+SOC single point with band energies (14 atoms, 18 k-points, bands at 1 k-point): 83 s on 16 vCPUs (Intel Xeon).", "Together these used 26 vCPU-minutes."]}}